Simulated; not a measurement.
{"formula": "SiTe", "space_group": "Cmc2_1", "property": "Pockels effect", "method": {"name": "r²SCAN perturbation theory for χ⁽²⁾, the Raman tensors and the Born charges, and r²SCAN+rVV10 finite displacements for the vibrations at Γ, in a clamped cell at 0 K and at low optical frequency", "program": "The DFT code, with our own scripts for combining those by Veithen, Gonze and Ghosez's formula", "known_error": "In our tests on three crystals whose gaps in r²SCAN are under 1.5 eV, CdSe's r was 0.9 times the measured one, GaAs's 1.4 times, and CuCl's had the wrong sign."}, "notes": ["r is in Voigt's notation, with x, y and z along a, b and c. Symmetry gives the entries that aren't listed, and all change sign in the inverted crystal.", "Each largest value is over all polarisations of the light and directions of the field. The field's sense, which isn't given, is the one that makes r positive, and its parts' signs follow that.", "A field E changes the refractive index n by −n³rE/2.", "The values leave out spin–orbit coupling.", "The remaining notes are on the crystal's structure and ground state.", "Without spin–orbit coupling, a narrow gap in r²SCAN+rVV10 of a compound of Sb, Te, Hg or Tl can be too wide as well as too narrow."], "values": {"largest_r_pm_per_V": 28.6, "largest_n3r_pm_per_V": 1059, "largest_n3r_over_the_permittivity_along_the_field_pm_per_V": 66.5, "of_the_largest_r": {"light_polarised": "along c", "field": "along c", "electrons_part_pm_per_V": 18.0, "ions_part_pm_per_V": 10.6, "clamped_permittivity_along_the_field": 15.9, "vibrations_that_give_most": [{"frequency_cm-1": 69, "part_pm_per_V": 10.2, "kinetic_energy": "52% on Si and 48% on Te"}]}, "r_pm_per_V": {"r33": 28.6, "r23": 8.98, "r42": 4.56, "r51": 1.25, "r13": 0.38}, "electrons_parts_pm_per_V": {"r33": 18.0, "r23": 4.65, "r42": 3.76, "r51": 1.53, "r13": 1.42}, "ions_parts_pm_per_V": {"r33": 10.6, "r23": 4.33, "r42": 0.8, "r51": -0.28, "r13": -1.05}, "refractive_indices_for_light_polarised": {"along a": 3.458, "along b": 2.995, "along c": 3.333}}, "structure": {"cell": {"a": 3.839, "b": 14.69, "c": 4.066}, "sites": [["Si", "4a", 0, 0.0414, 0], ["Te", "4a", 0, 0.3496, 0.3936]], "relaxed_in": "r²SCAN+rVV10", "starting_structure": "a calculated one from the Alexandria database"}, "ground_state": {"method": "r²SCAN+rVV10", "program": "dft", "energy_above_hull_meV_per_atom": 58, "magnetic_order": "none"}, "notes_on_the_results": {"notes": ["The electrons' response keeps r²SCAN's own gap, which is about 0.8 eV on its k-mesh, though a mesh can miss the band edges. The cell is clamped, as above its acoustic resonances, so the part that a piezoelectric strain adds is left out.", "The product n³r is largest for about the same light and field as r.", "The ratio of n³r to the clamped permittivity along the field is largest for about the same light and field as r.", "The remaining notes are on the crystal's structure and ground state.", "The crystal's relaxation began in space group P2_1 with 4 atoms in the primitive cell, and ended within 0.03 Å of the higher symmetry of space group Cmc2_1."]}, "run_times": {"this_property": ["r²SCAN DFPT Raman tensors and χ⁽²⁾ with their ground state (4 atoms, 72 k-points, 576-point k-mesh for the density and further k-points of its own for the field's response): 3.5 min on 16 vCPUs (AMD EPYC).", "r²SCAN+rVV10 finite-difference Γ-point phonons with their ground state (4 atoms, 336 k-points): 24 s on 16 vCPUs (AMD EPYC).", "r²SCAN DFPT permittivity and Born charges with their ground state (4 atoms, 336 k-points, further k-points of its own for the field's response): 28 s on 16 vCPUs (AMD EPYC).", "Together these used 69 vCPU-minutes."]}}